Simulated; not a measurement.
{"formula": "CaCO3", "space_group": "R-3c", "property": "phonon spectrum", "method": {"name": "harmonic phonons by finite displacements in r²SCAN", "program": "The DFT code for the forces and phonopy 4.13 for the interpolation, with our own scripts for the force constants and sums", "known_error": "In our tests of r²SCAN on insulators without moments, the highest optical frequency at Γ, without any longitudinal shift, was typically 1.3% from the measured one (91 crystals) and the entropy at 298 K 1.2% (62), with nine in ten within about 6 and 4%, but one soft polar mode was 30% too low."}, "notes": ["The force constants are from frozen waves at 8 distinct wavevectors, on a superlattice that is at least 16 Å across.", "The LO–TO splitting is from Born charges and ε∞ found by perturbation theory with r²SCAN.", "The optical frequencies at Γ are without the shift of the longitudinal modes.", "The sums over the modes are given whether or not the crystal survives to each temperature, and leave out anharmonicity and thermal expansion.", "An instability between the calculated wavevectors could be missed, as could a weak one to a uniform strain.", "The Debye temperature is that of a Debye spectrum with the same mean frequency, and can lie far from the usual one, which rests on the sound waves.", "The dispersion's lines are in the reciprocal axes of the conventional cell, and run from Γ up to the wave that doubles the primitive cell. A point with * is interpolated, which is least sure for the lowest branches, and can make a real mode imaginary. At ζ = 0 the longitudinal modes have their shift for that direction.", "Wavevectors q are in the reciprocal axes of the conventional cell.", "The remaining notes are on the crystal's structure and ground state.", "The gap in r²SCAN is typically 20 to 30% too narrow, by our tests."], "structure": {"cell": {"a": 5.003, "c": 16.966}, "sites": [["Ca", "6b", 0, 0, 0], ["C", "6a", 0, 0, 0.25], ["O", "18e", 0.2571, 0, 0.25]], "relaxed_in": "r²SCAN", "starting_structure": "a calculated one from the Materials Project"}, "values": {"has_imaginary_modes": false, "highest_frequency_cm-1": 1560, "optical_frequencies_at_gamma_cm-1": [97, 101, 101, 160, 160, 177, 224, 224, 285, 285, 290, 297, 297, 308, 317, 708, 708, 709, 709, 858, 864, 1094, 1095, 1411, 1411, 1444, 1444], "highest_longitudinal_frequency_at_gamma_cm-1": 1560, "frequencies_at_zone_boundary_cm-1": {"q = (0, 1/2, 1)": [40, 90, 95, 120, 130, 140, 156, 179, 193, 223, 234, 261, 290, 292, 298, 309, 311, 329, 700, 701, 708, 711, 861, 862, 1095, 1096, 1432, 1448, 1465, 1531], "q = (1/2, 0, 1/2)": [75, 75, 129, 129, 154, 154, 180, 180, 189, 189, 219, 219, 295, 295, 303, 303, 317, 317, 701, 701, 710, 710, 862, 862, 1095, 1095, 1445, 1445, 1505, 1505], "q = (0, 0, 3/2)": [95, 95, 95, 95, 144, 144, 181, 181, 181, 181, 185, 185, 294, 294, 294, 294, 381, 381, 709, 709, 709, 709, 870, 870, 1094, 1094, 1427, 1427, 1427, 1427]}, "dispersion_cm-1": {"(ζ, 0, 0)": {"ζ = 0": [0, 0, 0, 97, 101, 117, 160, 160, 177, 224, 237, 285, 285, 290, 297, 308, 317, 386, 708, 709, 709, 710, 858, 864, 1094, 1095, 1411, 1444, 1444, 1560], "ζ = 3/4": [65, 71, 102, 104, 127, 155, 167, 169, 187, 192, 213, 266, 284, 287, 305, 305, 335, 344, 705, 705, 709, 710, 864, 865, 1095, 1095, 1432, 1440, 1473, 1477], "ζ = 3/2": [40, 90, 95, 120, 130, 140, 156, 179, 193, 223, 234, 261, 290, 292, 298, 309, 311, 329, 700, 701, 708, 711, 861, 862, 1095, 1096, 1432, 1448, 1465, 1531]}, "(ζ, ζ, 0)": {"ζ = 0": [0, 0, 0, 97, 101, 117, 160, 160, 177, 224, 237, 285, 285, 290, 297, 308, 317, 386, 708, 709, 709, 710, 858, 864, 1094, 1095, 1411, 1444, 1444, 1560], "ζ = 1/3*": [65, 82, 121, 125, 129, 150, 173, 191, 195, 210, 238, 248, 281, 287, 298, 305, 314, 314, 702, 703, 706, 707, 862, 862, 1095, 1095, 1445, 1449, 1501, 1507], "ζ = 1/2": [40, 90, 95, 120, 130, 140, 156, 179, 193, 223, 234, 261, 290, 292, 298, 309, 311, 329, 700, 701, 708, 711, 861, 862, 1095, 1096, 1432, 1448, 1465, 1531]}, "(0, 0, ζ)": {"ζ = 0": [0, 0, 0, 101, 101, 132, 160, 160, 177, 224, 224, 285, 285, 290, 297, 297, 317, 410, 708, 708, 709, 709, 864, 875, 1094, 1095, 1411, 1411, 1444, 1444], "ζ = 3/4*": [50, 50, 84, 107, 107, 145, 161, 161, 169, 210, 210, 245, 288, 288, 297, 297, 350, 402, 708, 708, 709, 709, 866, 874, 1094, 1094, 1416, 1416, 1439, 1439], "ζ = 3/2": [95, 95, 95, 95, 144, 144, 181, 181, 181, 181, 185, 185, 294, 294, 294, 294, 381, 381, 709, 709, 709, 709, 870, 870, 1094, 1094, 1427, 1427, 1427, 1427]}}, "density_of_states": {"bin_width_cm-1": 100, "percent_of_modes": [8, 23, 17, 13, 0, 0, 0, 13, 7, 0, 7, 0, 0, 0, 11, 3]}, "mean_frequency_cm-1": 543, "mean_frequency_by_element_cm-1": {"Ca": 215, "C": 1010, "O": 497}, "debye_temperature_of_the_mean_frequency_K": 1042, "widest_gap_cm-1": 315, "branch_groups": [{"branches": 18, "range_cm-1": [0, 410], "kinetic_energy_percent": {"O": 60, "Ca": 33}}, {"branches": 4, "range_cm-1": [700, 711], "kinetic_energy_percent": {"O": 92}}, {"branches": 2, "range_cm-1": [859, 875], "kinetic_energy_percent": {"C": 78, "O": 22}}, {"branches": 2, "range_cm-1": [1094, 1096], "kinetic_energy_percent": {"O": 100}}, {"branches": 4, "range_cm-1": [1411, 1560], "kinetic_energy_percent": {"C": 73, "O": 27}}], "zero_point_energy_meV_per_atom": 101.0, "vibrational_free_energy_meV_per_atom": {"50 K": 101, "100 K": 99, "200 K": 90, "298 K": 74, "600 K": -4, "1000 K": -157}, "vibrational_entropy_J_per_K_mol_atoms": {"50 K": 1.4, "100 K": 5.1, "200 K": 12.4, "298 K": 18.1, "600 K": 31.0, "1000 K": 42.2}, "isochoric_heat_capacity_J_per_K_mol_atoms": {"50 K": 3.1, "100 K": 7.9, "200 K": 13.0, "298 K": 15.9, "600 K": 20.7, "1000 K": 23.0}, "isochoric_specific_heat_at_298_K_J_per_g_K": 0.792, "mean_on_site_force_constant_N_per_m": {"Ca": 132, "C": 899, "O": 388}, "rms_displacement_along_one_axis_at_298_K_Å": {"Ca": 0.097, "C": 0.093, "O": 0.124}, "rms_displacement_along_one_axis_at_0_K_Å": {"Ca": 0.05, "C": 0.054, "O": 0.067}, "rms_displacement_by_axis_at_298_K_Å": {"Ca": {"c": 0.095, "perpendicular to c": 0.098}, "C": {"c": 0.102, "perpendicular to c": 0.089}, "O": {"c": 0.138, "perpendicular to c": 0.116}}}, "measured": ["The measured heat capacity is 16.7 J/(K·mol of atoms), at 298 K, from a thermochemical table (quoted by the CRC Handbook of Chemistry and Physics, 2000).", "The measured standard entropy is 18.34 J/(K·mol of atoms), at 298 K, from a thermochemical table (quoted by the CRC Handbook of Chemistry and Physics, 2000).", "The measured highest Raman-active phonon that isn't an LO mode is 1440 cm⁻¹, by Raman spectroscopy, on a powder (Kim et al., RSC Advances, 2023).", "A measured heat capacity is at constant pressure, and so tends to lie above one at constant volume. It also includes any share of the spins and of the conduction electrons.", "A measured entropy includes any share of the spins and of the conduction electrons, and what expansion adds, which a value at a fixed volume leaves out.", "A measured frequency includes anharmonicity, which a harmonic one leaves out, and a mode that the measurement doesn't see can lie higher.", "Measured: Debye temperature 495 K (298 K, from elastic constants, sound velocities).", "Measured: Debye temperature 494.8 K (calcite, single crystal, 298 K, from elastic constants, Hill average from single-crystal elastic constants, ultrasonic pulse).", "Measured: heat capacity 83.5 J/(mol K), or 16.7 J/(K·mol of atoms) (298.15 K, evaluated compilation).", "Measured: heat capacity 81.88 J/(mol K) (298 K).", "Measured: heat capacity 81.5 J/(mol K), or 16.3 J/(K·mol of atoms) (calcite, 294 K).", "Measured on CaCO3 (calcite, R-3c): highest zone-centre phonon 1440 cm⁻¹ (powder, film, micro-Raman).", "Measured: standard entropy 91.7 J/(mol K) (calcite, 298.15 K).", "Measured: standard entropy 88.7 J/(mol K) (298 K).", "Measured: standard entropy 92.9 J/(mol K) (limestone (calcite), 298.15 K)."], "ground_state": {"method": "r²SCAN", "program": "dft", "energy_above_hull_meV_per_atom": 0, "magnetic_order": "none"}, "notes_on_the_results": {"notes": ["The zone's boundary is listed only where a wave doubles the cell. The softest mode there has 54% of its kinetic energy on Ca and 45% on O, and moves the atoms mostly perpendicular to c.", "The remaining notes are on the crystal's structure and ground state.", "The crystal's relaxation began in space group P2_1/c with 20 atoms in the primitive cell, and ended within 0.03 Å of the higher symmetry of space group R-3c."]}, "run_times": {"this_property": ["r²SCAN single point, 9 runs (10 atoms, 128 k-points): 8 to 15 s each on 4 vCPUs (AMD EPYC), summing to 1.9 min.", "r²SCAN single point, 54 runs: from 7 s (20 atoms, 64 k-points) to 21 s (40 atoms, 32 k-points) on 16 vCPUs (AMD EPYC), summing to 12 min.", "r²SCAN DFPT permittivity and Born charges with their ground state (10 atoms, 108 k-points, further k-points of its own for the field's response): 9 s on 16 vCPUs (AMD EPYC).", "phonopy, phonon spectrum and thermal properties from given force constants (10 atoms): 3 s on 4 vCPUs (AMD EPYC).", "phonopy, phonon density of states from given force constants (10 atoms): 3 s on 4 vCPUs (AMD EPYC).", "phonopy, phonon dispersion from given force constants (10 atoms): 2 s on 4 vCPUs (AMD EPYC).", "Together these used 3.3 vCPU-hours."]}}